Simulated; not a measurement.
{"material": "Rh(001) on LiAlO₂(100) (γ-LiAlO₂ structure)", "family": "metal films on oxides and halides", "design": {"metal": "Rh(001)", "substrate": "LiAlO2(100)"}, "interface": "Rh(001) on LiAlO₂(100) (γ-LiAlO₂ structure)", "metal_structure": "fcc", "model": "A clean film on a clean face, at 0 K. It is strained to a common cell with at least six of its atoms to a layer, and never to a smaller one or a multiple of that, even where the two lattices match, so it usually meets the face at many different sites. The work of adhesion is the work to part them, or twice the metal's surface energy if that is less. The contact angle follows from it by the Young–Dupré equation.", "method": "r²SCAN+rVV10 with PAW, in the DFT code. The learned potential PET-MAD searched for the face's reconstruction and the film's placing, and DFT relaxed the lowest that it found, with the ceramic's lower half held and the film's outer layers rigid. There is no dipole correction. The search had left different reconstructions on the slab's top and its underside, and the film was laid on each. The first is the top's, and the second is the underside's, copied to the top. The work is counted from the more stable interface, which is the second, to the lower of the two bare slabs and of the two free films. The structures, the distances and the work before the sides relax are that interface's. The ceramic's surface energy is that of a slab with the lower of those two reconstructions on both sides, by r²SCAN+rVV10, with its own PAW datasets and a smooth cutoff centred on 540 eV. The metal's surface energy is for the film's own strain, by r²SCAN+rVV10, with its own PAW datasets and a smooth cutoff centred on 450 eV. The crystal was strained in the plane as the film is, and its planes' spacing was relaxed. A slab of eight such planes, with one cell in the plane and so no room to reconstruct, was relaxed, and counted from that crystal. With no strain that method gives 3.06 J/m², against 3.08 at 450 eV in the DFT code. Each material's crystal and the ceramic's surface energy were calculated once beforehand, and aren't among this design's timed runs. The crystals are from the DFT code.", "check_against_measurements": {"summary": "The work of adhesion was compared with published wetting, mostly read at second hand (Harding 1970, Ogino 1973, Li 1992, Gladkikh 2015, and others). Nearly all is of liquid drops, whose works were divided by 0.78, the median ratio of the liquids' measured tensions to the calculated surface energies. On 46 pairs, changes were 0.73 J/m² off, against 0.84 for predicting none, but changes of substrate alone were no better than predicting none, and Fe, Co and Ni on silica came out about 1 J/m² too low. So the least change is supported only for a change of metal. A single contact angle, fitted to all pairs, does better, at 0.60. Pairs that reacted in the laboratory were left out, though some are allowed here, such as Ti on MgO. The angle was not scored, and the height and the barrier are unchecked. Three pairs that were found later, on Y₂O₃ and BaTiO₃, were missed by 0.4 to 0.6 J/m², and leave those figures nearly as they are. Only 16 of the listed crystals were compared, so the rest are unchecked, as are films of Sb, Bi and compounds.", "properties": {"work of adhesion": {"bar": "missed, with an error in a change of 0.73 J/m² where at most 0.45 was allowed, and 73% of signs right where 80% were needed", "least_change_taken_as_resolved": "0.8 J/m²"}}, "failed": {"a work of adhesion's change between two substrates": "an error in a change of 0.68 J/m², against a bar of 0.45 and 0.60 for predicting no change"}}, "caution": "Some of these results are doubtful; see the notes after them.", "work_of_adhesion_J_per_m2": 1.05, "work_to_part_J_per_m2": 1.05, "work_to_part_before_sides_relax_J_per_m2": 2.19, "work_to_part_by_PET_MAD_J_per_m2": null, "given_back_as_sides_relax_J_per_m2": {"film": 0.17, "ceramic": 0.98}, "contact_angle_degrees": 130, "metal_surface_energy_J_per_m2": 2.93, "ceramic_surface_energy_mean_of_both_faces_J_per_m2": 1.15, "first_layer_above_highest_ceramic_atom_angstrom": 2.18, "first_layer_to_nearest_ceramic_atom": {"Rh–O": {"least_angstrom": 2.07, "mean_angstrom": 2.9, "film_atoms": 10, "film_atoms_near_the_least": 3, "near_means_within_angstrom": 0.35}, "Rh–Al": {"least_angstrom": 2.41, "mean_angstrom": 3.16, "film_atoms": 10, "film_atoms_near_the_least": 2, "near_means_within_angstrom": 0.35}, "Rh–Li": {"least_angstrom": 2.8, "mean_angstrom": 3.23, "film_atoms": 10, "film_atoms_near_the_least": 6, "near_means_within_angstrom": 0.35}}, "in_the_top_angstrom_of_a_cell_of_the_bare_face": "4 O, 2 Li and 2 Al, for the reconstruction under the film", "area_angstrom2": 64.1, "film_principal_strains": [-0.0401, -0.0692], "angle_as_laid_between_film_shortest_in_plane_bond_and_face_shortest_repeat_degrees": 0.0, "k_mesh": [5, 2, 1], "electron_barrier_with_HSE06_edges_eV": 3.41, "ceramic_HSE06_gap_on_its_mesh_eV": 6.6, "barrier_range_over_the_middle_atoms_eV": 0.54, "barrier_definition": "The bulk's HSE06 conduction edge, lined up on the electrostatic potential at the slab's middle atoms, less the slab's r²SCAN+rVV10 Fermi level. The range is the span of those atoms' line-ups. That span is between single sites of a thin, relaxed slab, and isn't the mean's error. In 173 test designs the innermost atoms alone moved the mean by at most about 0.25 eV.", "crystals": ["LiAlO₂ is indexed in P41212, with a = 5.143 Å, c = 6.233 Å, as DFT relaxed it. It started from the Crystallography Open Database's entry 4002659, which PET-MAD relaxed first."], "structure_relaxed_by_PET_MAD": {"cell_angstrom": [[5.143, 0.0, 0.0], [0.0, 12.466, 0.0], [0.0, 0.0, 27.783]], "elements": ["O", "O", "Al", "Al", "Li", "Li", "O", "O", "O", "O", "Li", "Li", "Al", "Al", "O", "O", "O", "O", "Al", "Al", "Li", "Li", "O", "O", "O", "O", "Li", "Li", "Al", "Al", "O", "O", "O", "O", "Al", "Al", "Li", "Li", "O", "O", "O", "O", "Li", "Li", "Al", "Al", "O", "O", "O", "O", "Al", "Al", "Li", "Li", "O", "O", "O", "O", "Li", "Li", "Al", "Al", "O", "O", "Rh", "Rh", "Rh", "Rh", "Rh", "Rh", "Rh", "Rh", "Rh", "Rh", "Rh", "Rh", "Rh", "Rh", "Rh", "Rh", "Rh", "Rh", "Rh", "Rh", "Rh", "Rh", "Rh", "Rh", "Rh", "Rh", "Rh", "Rh", "Rh", "Rh", "Rh", "Rh", "Rh", "Rh", "Rh", "Rh", "Rh", "Rh", "Rh", "Rh"], "positions_angstrom": [[3.556, 4.711, 5.5], [3.556, 10.944, 5.5], [1.791, 1.472, 5.856], [1.791, 7.705, 5.856], [1.772, 4.626, 5.553], [1.772, 10.859, 5.553], [3.462, 1.396, 5.662], [3.462, 7.628, 5.662], [0.86, 0.061, 5.994], [0.86, 6.294, 5.994], [4.214, 3.12, 5.992], [4.214, 9.353, 5.992], [4.23, 12.344, 6.153], [4.23, 6.111, 6.153], [1.057, 2.955, 6.252], [1.057, 9.188, 6.252], [4.117, 6.112, 7.959], [4.117, 12.345, 7.959], [0.855, 3.137, 8.02], [0.855, 9.37, 8.02], [0.889, 12.423, 8.099], [0.889, 6.19, 8.099], [4.273, 3.225, 8.186], [4.273, 9.458, 8.186], [1.718, 4.545, 8.563], [1.718, 10.778, 8.563], [3.53, 1.558, 8.671], [3.53, 7.791, 8.671], [3.472, 4.675, 8.729], [3.472, 10.908, 8.729], [1.504, 1.688, 8.777], [1.504, 7.921, 8.777], [3.614, 4.8, 10.483], [3.633, 11.027, 10.497], [1.67, 1.534, 10.545], [1.665, 7.794, 10.547], [1.617, 4.666, 10.603], [1.648, 10.893, 10.691], [3.416, 1.402, 10.737], [3.416, 7.683, 10.723], [0.847, 0.118, 11.145], [0.839, 6.351, 11.093], [4.175, 3.102, 11.185], [4.206, 9.373, 11.267], [4.247, -0.029, 11.338], [4.237, 6.233, 11.259], [1.044, 2.972, 11.332], [1.047, 9.185, 11.411], [4.04, 6.115, 13.009], [4.104, 12.323, 13.106], [0.85, 3.097, 13.092], [0.923, 9.33, 13.196], [0.959, 0.019, 13.319], [0.878, 6.274, 13.179], [4.23, 3.245, 13.186], [4.309, 9.508, 13.342], [1.642, 4.599, 13.593], [1.766, 10.795, 13.636], [3.439, 1.54, 13.692], [3.416, 7.839, 13.582], [3.423, 4.687, 13.813], [3.474, 10.931, 14.0], [1.591, 1.743, 13.906], [1.574, 7.849, 13.903], [0.571, 9.631, 16.445], [1.804, 7.354, 15.897], [0.812, 4.75, 15.743], [1.933, 2.215, 15.918], [0.616, 12.358, 16.457], [3.161, 9.644, 16.415], [4.374, 7.07, 16.071], [3.348, 4.554, 16.214], [4.53, 2.306, 16.247], [3.203, 12.336, 16.389], [1.887, 11.01, 18.342], [1.853, 8.399, 18.391], [3.105, 6.127, 18.133], [1.861, 3.739, 18.234], [1.891, 1.168, 18.357], [-0.694, 10.991, 18.348], [-0.704, 8.386, 18.374], [0.56, 6.023, 18.017], [-0.696, 3.702, 18.434], [-0.683, 1.096, 18.43], [0.584, 9.803, 20.389], [0.584, 7.31, 20.389], [0.584, 4.817, 20.389], [0.584, 2.323, 20.389], [0.584, 12.296, 20.389], [3.155, 9.803, 20.389], [3.155, 7.31, 20.389], [3.155, 4.817, 20.389], [3.155, 2.323, 20.389], [3.155, 12.296, 20.389], [1.87, 11.05, 22.283], [1.87, 8.556, 22.283], [1.87, 6.063, 22.283], [1.87, 3.57, 22.283], [1.87, 1.077, 22.283], [-0.702, 11.05, 22.283], [-0.702, 8.556, 22.283], [-0.702, 6.063, 22.283], [-0.702, 3.57, 22.283], [-0.702, 1.077, 22.283]]}, "structure_relaxed_by_DFT": {"cell_angstrom": [[5.143, 0.0, 0.0], [0.0, 12.466, 0.0], [0.0, 0.0, 27.783]], "elements": ["O", "O", "Al", "Al", "Li", "Li", "O", "O", "O", "O", "Li", "Li", "Al", "Al", "O", "O", "O", "O", "Al", "Al", "Li", "Li", "O", "O", "O", "O", "Li", "Li", "Al", "Al", "O", "O", "O", "O", "Al", "Al", "Li", "Li", "O", "O", "O", "O", "Li", "Li", "Al", "Al", "O", "O", "O", "O", "Al", "Al", "Li", "Li", "O", "O", "O", "O", "Li", "Li", "Al", "Al", "O", "O", "Rh", "Rh", "Rh", "Rh", "Rh", "Rh", "Rh", "Rh", "Rh", "Rh", "Rh", "Rh", "Rh", "Rh", "Rh", "Rh", "Rh", "Rh", "Rh", "Rh", "Rh", "Rh", "Rh", "Rh", "Rh", "Rh", "Rh", "Rh", "Rh", "Rh", "Rh", "Rh", "Rh", "Rh", "Rh", "Rh", "Rh", "Rh", "Rh", "Rh"], "positions_angstrom": [[3.556, 4.711, 5.5], [3.556, 10.944, 5.5], [1.791, 1.472, 5.856], [1.791, 7.705, 5.856], [1.772, 4.626, 5.553], [1.772, 10.859, 5.553], [3.462, 1.396, 5.662], [3.462, 7.628, 5.662], [0.86, 0.061, 5.994], [0.86, 6.294, 5.994], [4.214, 3.12, 5.992], [4.214, 9.353, 5.992], [4.23, 12.344, 6.153], [4.23, 6.111, 6.153], [1.057, 2.955, 6.252], [1.057, 9.188, 6.252], [4.117, 6.112, 7.959], [4.117, 12.345, 7.959], [0.855, 3.137, 8.02], [0.855, 9.37, 8.02], [0.889, 12.423, 8.099], [0.889, 6.19, 8.099], [4.273, 3.225, 8.186], [4.273, 9.458, 8.186], [1.718, 4.545, 8.563], [1.718, 10.778, 8.563], [3.53, 1.558, 8.671], [3.53, 7.791, 8.671], [3.472, 4.675, 8.729], [3.472, 10.908, 8.729], [1.504, 1.688, 8.777], [1.504, 7.921, 8.777], [3.598, 4.801, 10.486], [3.614, 11.027, 10.497], [1.656, 1.539, 10.541], [1.648, 7.796, 10.543], [1.603, 4.672, 10.588], [1.628, 10.898, 10.675], [3.4, 1.408, 10.738], [3.398, 7.684, 10.726], [0.83, 0.126, 11.147], [0.824, 6.353, 11.101], [4.166, 3.106, 11.167], [4.182, 9.376, 11.25], [4.227, -0.029, 11.328], [4.219, 6.234, 11.256], [1.03, 2.982, 11.322], [1.02, 9.189, 11.394], [4.011, 6.12, 13.005], [4.063, 12.325, 13.09], [0.819, 3.114, 13.072], [0.875, 9.346, 13.17], [0.923, 0.036, 13.284], [0.86, 6.286, 13.151], [4.201, 3.257, 13.172], [4.263, 9.52, 13.321], [1.596, 4.609, 13.613], [1.705, 10.806, 13.63], [3.391, 1.552, 13.607], [3.372, 7.85, 13.528], [3.382, 4.693, 13.796], [3.415, 10.939, 13.976], [1.562, 1.77, 13.903], [1.535, 7.871, 13.892], [0.633, 9.633, 16.42], [1.848, 7.356, 15.872], [0.858, 4.757, 15.749], [1.941, 2.2, 15.917], [0.667, 12.346, 16.418], [3.21, 9.659, 16.402], [4.427, 7.026, 16.02], [3.366, 4.536, 16.203], [4.548, 2.271, 16.177], [3.237, 12.328, 16.384], [1.941, 11.018, 18.324], [1.904, 8.419, 18.36], [3.165, 6.133, 18.098], [1.921, 3.718, 18.22], [1.935, 1.146, 18.348], [-0.64, 10.994, 18.312], [-0.652, 8.39, 18.345], [0.611, 6.039, 17.99], [-0.626, 3.686, 18.385], [-0.634, 1.114, 18.395], [0.638, 9.803, 20.358], [0.638, 7.31, 20.358], [0.638, 4.817, 20.358], [0.638, 2.324, 20.358], [0.638, 12.296, 20.358], [3.21, 9.803, 20.358], [3.21, 7.31, 20.358], [3.21, 4.817, 20.358], [3.21, 2.324, 20.358], [3.21, 12.296, 20.358], [1.924, 11.05, 22.252], [1.924, 8.557, 22.252], [1.924, 6.064, 22.252], [1.924, 3.57, 22.252], [1.924, 1.077, 22.252], [-0.648, 11.05, 22.252], [-0.648, 8.557, 22.252], [-0.648, 6.064, 22.252], [-0.648, 3.57, 22.252], [-0.648, 1.077, 22.252]]}, "notes_on_the_results": {"warnings": ["The first layer's atoms have moved sideways against one another by 0.6 Å in rms, so that layer has turned or rearranged under the rest of the film, and the results are for that structure.", "The ceramic's top, from which the height is taken, is at its highest Al, and 0.25 Å above the bare face's. Of the atoms in its outer 1 Å, 2 of 4 Al have risen by 0.44 to 0.62 Å, 2 of 8 O have risen by 0.16 to 0.18 Å and 2 of 4 Li have sunk by 0.14 to 0.18 Å. The rest have kept their heights within 0.1 Å.", "The film lies on a reconstruction that, when bare, is 0.44 J/m² above the other. The work to part assumes that the face has time to rebuild as it's bared, and would be 1.49 J/m² if it hadn't. A film that is laid cold may stay on the lower reconstruction, where it takes 0.74 J/m² to part.", "The face's reconstructions come from short searches, so the film or the bare face may prefer yet another.", "To fit the cell, the film's area is reduced by over 5%. The metal's surface energy is that strained film's. The comparison with measurements used unstrained ones, so it doesn't test this one.", "The work to part, the contact angle and any cap on the work of adhesion are the strained film's too. A thick film or a drop would shed the strain, and its values would need a less strained cell."], "why_null": "work_to_part_by_PET_MAD_J_per_m2 wasn't calculated for the slabs that give the work to part."}, "run_times": ["search of a film's placings with PET-MAD (104 atoms): 143 s on 16 vCPUs (AMD EPYC).", "r²SCAN+rVV10 relaxation of a slab, 5 runs (40 to 104 atoms): 20 to 157 s each on 16 vCPUs (AMD EPYC).", "r²SCAN+rVV10 single point of a bare slab, 2 runs (64 atoms): 15 to 35 s each on 16 vCPUs (AMD EPYC, Intel Xeon).", "r²SCAN+rVV10 single point of a bare film in the DFT code, 2 runs (40 atoms): 31 to 61 s each on 16 vCPUs (AMD EPYC, Intel Xeon).", "r²SCAN+rVV10 single point of a joined cell, 2 runs (104 atoms): 61 to 76 s each on 16 vCPUs (AMD EPYC, Intel Xeon).", "r²SCAN+rVV10 single point of a crystal (16 atoms): 6 s on 16 vCPUs (Intel Xeon).", "HSE06 single point of a crystal (16 atoms): 14 s on 16 vCPUs (Intel Xeon).", "search of a film's placings with PET-MAD (104 atoms): 159 s on 16 vCPUs (AMD EPYC).", "r²SCAN+rVV10 relaxation of a joined cell (104 atoms): 150 s on 16 vCPUs (Intel Xeon).", "r²SCAN+rVV10 relaxation of a bare slab, 2 runs (64 atoms): 108 to 195 s each on 16 vCPUs (Intel Xeon).", "r²SCAN+rVV10 relaxation of a bare film in the DFT code, 2 runs (40 atoms): 69 to 288 s each on 16 vCPUs (Intel Xeon).", "r²SCAN+rVV10 relaxation of a metal's crystal and slab, 2 runs (8 atoms): 17 to 46 s each on 16 vCPUs (AMD EPYC, Intel Xeon)."]}